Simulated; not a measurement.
{"material": "amorphous Ge₃₅Se₄₉Te₁₆", "family": "infrared chalcogenide glasses", "design": {"base": "Se", "second": "Ge", "second_percent": 35, "third": "Te", "third_percent": 16, "fourth": null, "fourth_percent": 0}, "nominal_atomic_percent": {"Ge": 35.0, "Se": 49.0, "Te": 16.0}, "method": "One cell of this glass, which learned potentials quenched from the melt and DFT then relaxed. One cell's values scatter about the glass's. The melts were cooled under a load, which was chosen to bring six trial glasses near their measured densities. So fast a quench leaves more disorder than a real glass has, and the composition may really crystallise or unmix. VASP then calculated the cells in r²SCAN+rVV10 at one k-point, without spin. A cell counts as relaxed if no force is over 0.15 eV/Å. A learned potential proposes how the ions follow a strain or a field, and directions in which it slides are pinned. That can leave one cell's modulus a fifth too high. The moduli are Voigt's averages, an upper bound. Neighbours are counted within 0.4 Å of the sum of their covalent radii but not across four-membered rings, and their means are over the atoms. The mean bond length averages each kind of bond's median. The formation energy is from the elements' crystals and molecules, whose runs had their own cutoff and k-meshes, with no correction. The electrons' responses are plain r²SCAN's. The spectrum is of independent electrons on a finer mesh, with the empty bands raised by HSE06's shift. Tauc's line is fitted where α is 100,000 to 400,000 per cm. The index is at 1550 nm, from that spectrum alone. The index leaves out the defects' absorption, below the Tauc gap or under 0.25 eV in r²SCAN. A nearly gapless cell's index can be a fifth from the others'.", "check_against_measurements": {"summary": "Against measurements on chalcogenide films and glasses, this method's mean error, and its root-mean-square error in a change, were: density 3% low and 4% (32 cases, and 1 with no value); Young's modulus 14% low and 20% (32 cases); index 7% high and 11% (18 cases); dielectric constant κ 4% high and 24% (8 cases, and 2 with no value); Tauc gap 22% low and 29% (27 cases). Over amorphous materials of all sorts, they were 1% high and 2% for 50 bond lengths, and 1% high and 13% for 53 coordination numbers. Between like materials the Tauc gap did no better than predicting no change. There were too few cases to judge dielectric constant κ. No formation energy or thermal conductivity was compared.", "properties": {"density": {"bar": "met", "least_change_taken_as_resolved": "10%"}, "Young's modulus": {"bar": "missed, with an error in a change of 20%, against a bar of 13% and 44% for predicting no change", "least_change_taken_as_resolved": "22%"}, "refractive index": {"bar": "missed, with an error in a change of 11%, against a bar of 3.5% and 22% for predicting no change", "least_change_taken_as_resolved": "13%"}, "mean bond length": {"bar": "missed, with an error in a change of 2.7% among films, against a bar of 2% and 22% for predicting no change", "least_change_taken_as_resolved": "4%"}, "mean coordination number": {"bar": "missed, with an error in a change of 13% (15% among films), against a bar of 10% and 69% for predicting no change", "least_change_taken_as_resolved": "17%"}}, "failed": {"Tauc gap, between like materials": "an error in a change of 29%, against a bar of 9% and 24% for predicting no change"}}, "atoms_in_the_cell": {"Ge": 35, "Se": 49, "Te": 16}, "density_g_per_cm3": 4.532, "youngs_modulus_gpa": 20.174, "mean_coordination": 2.66, "mean_bond_length_angstrom": 2.451, "formation_energy_ev_per_atom": -0.14, "bulk_modulus_gpa": 13.863, "shear_modulus_gpa": 8.022, "failures": [], "structure_from_the_learned_potential": {"cubic_cell_side_angstrom": 14.499, "positions_angstrom": {"Ge": [[9.615, 10.971, 5.771], [11.35, 2.842, 5.332], [2.064, 13.58, 5.195], [8.378, 2.252, 7.323], [5.697, 5.758, 2.016], [9.626, 0.026, 4.397], [1.12, 13.254, 1.728], [12.822, 6.274, 13.322], [2.413, 4.677, 9.611], [4.473, 10.483, 2.333], [1.659, 4.9, 13.12], [6.543, 9.641, 11.35], [6.679, 4.1, 4.877], [6.334, 11.102, 7.982], [11.132, 7.623, 10.475], [4.135, 12.5, 14.344], [13.153, 5.709, 8.113], [1.306, 13.434, 8.767], [12.62, 13.396, 13.685], [9.406, 0.538, 13.217], [10.766, 8.174, 7.018], [14.099, 2.129, 8.353], [0.981, 3.536, 4.154], [4.19, 12.313, 10.762], [7.788, 3.366, 0.841], [0.056, 5.255, 1.773], [6.354, 7.708, 4.627], [4.693, 4.881, 11.924], [7.515, 6.382, 13.189], [13.571, 8.874, 1.58], [3.031, 10.394, 6.559], [12.35, 9.91, 13.047], [0.322, 10.528, 4.251], [7.415, 8.848, 0.603], [3.403, 5.822, 5.324]], "Se": [[2.359, 6.379, 11.364], [9.565, 7.111, 8.788], [9.296, 8.658, 5.188], [10.373, 12.29, 3.911], [13.84, 11.702, 12.558], [8.815, 4.246, 6.178], [13.335, 7.526, 9.63], [0.293, 5.835, 4.052], [2.131, 13.83, 14.193], [1.42, 10.905, 2.147], [10.917, 1.583, 3.196], [2.136, 13.506, 10.991], [10.294, 12.858, 13.67], [7.92, 10.537, 9.611], [2.265, 0.283, 3.198], [7.534, 4.079, 12.879], [4.992, 9.235, 7.262], [7.556, 12.087, 6.191], [3.057, 3.047, 12.856], [14.05, 8.247, 12.887], [7.085, 9.732, 2.685], [5.238, 12.826, 1.851], [1.857, 6.226, 0.57], [3.277, 3.415, 4.62], [12.78, 9.477, 3.9], [10.674, 9.764, 11.366], [6.941, 7.283, 11.074], [5.071, 12.989, 8.672], [12.398, 6.161, 1.196], [4.211, 9.925, 10.889], [13.553, 14.282, 8.819], [4.159, 7.102, 3.187], [5.386, 13.414, 12.477], [3.897, 12.076, 5.154], [12.263, 6.591, 6.077], [1.747, 8.876, 5.269], [10.848, 5.856, 12.055], [11.537, 9.985, 0.734], [14.393, 12.591, 5.336], [0.245, 2.909, 1.946], [5.602, 7.188, 14.495], [4.712, 4.275, 9.507], [12.886, 0.835, 12.324], [7.716, 5.976, 3.233], [9.196, 7.377, 0.008], [13.929, 4.305, 12.654], [5.333, 3.575, 1.364], [3.8, 10.182, 14.374], [5.632, 5.766, 6.41]], "Te": [[7.402, 10.824, 13.467], [1.371, 2.428, 10.331], [1.225, 5.682, 7.534], [11.465, 10.628, 7.574], [6.237, 1.108, 6.453], [14.05, 1.895, 5.662], [11.936, 3.548, 8.916], [7.362, 0.782, 0.262], [8.821, 0.178, 10.688], [7.155, 0.732, 3.888], [1.351, 10.855, 8.481], [2.589, 0.598, 7.226], [13.115, 13.808, 1.702], [8.258, 2.761, 9.854], [11.294, 2.261, 13.688], [10.422, 0.63, 6.858]]}}, "structure_relaxed_by_dft": {"cubic_cell_side_angstrom": 14.577, "positions_angstrom": {"Ge": [[9.639, 11.002, 5.791], [11.405, 2.901, 5.34], [2.058, 13.64, 5.214], [8.455, 2.331, 7.408], [5.703, 5.809, 2.056], [9.687, 0.023, 4.447], [1.135, 13.305, 1.726], [12.885, 6.314, 13.38], [2.434, 4.751, 9.677], [4.508, 10.551, 2.342], [1.662, 5.011, 13.161], [6.584, 9.672, 11.423], [6.701, 4.118, 4.917], [6.37, 11.156, 8.053], [11.189, 7.621, 10.537], [4.178, 12.55, 14.401], [13.228, 5.718, 8.164], [1.318, 13.512, 8.791], [12.664, 13.488, 13.741], [9.47, 0.605, 13.318], [10.812, 8.188, 7.076], [14.294, 2.162, 8.362], [0.95, 3.499, 4.156], [4.224, 12.366, 10.813], [7.785, 3.428, 0.877], [0.071, 5.251, 1.756], [6.322, 7.802, 4.667], [4.727, 5.032, 11.966], [7.558, 6.379, 13.251], [13.643, 8.95, 1.581], [3.06, 10.46, 6.575], [12.401, 9.951, 13.102], [0.355, 10.56, 4.258], [7.476, 8.839, 0.629], [3.367, 5.81, 5.3]], "Se": [[2.397, 6.492, 11.413], [9.625, 7.097, 8.847], [9.362, 8.665, 5.221], [10.446, 12.363, 3.968], [13.828, 11.779, 12.563], [8.833, 4.337, 6.257], [13.386, 7.556, 9.665], [0.266, 5.819, 4.037], [2.171, 13.874, 14.279], [1.474, 10.957, 2.161], [10.936, 1.579, 3.205], [2.128, 13.515, 11.006], [10.32, 12.999, 13.843], [7.963, 10.547, 9.674], [2.248, 0.276, 3.21], [7.494, 4.075, 12.95], [5.001, 9.295, 7.334], [7.575, 12.114, 6.213], [3.036, 3.126, 12.873], [14.112, 8.289, 12.931], [7.175, 9.702, 2.724], [5.296, 12.879, 1.837], [1.878, 6.274, 0.572], [3.256, 3.406, 4.593], [12.882, 9.487, 3.91], [10.709, 9.747, 11.441], [6.965, 7.302, 11.137], [5.121, 13.059, 8.726], [12.497, 6.18, 1.192], [4.254, 9.971, 10.96], [13.675, 14.425, 8.923], [4.137, 7.163, 3.184], [5.408, 13.485, 12.529], [3.897, 12.134, 5.142], [12.322, 6.617, 6.134], [1.786, 8.911, 5.295], [10.916, 5.852, 12.119], [11.605, 10.04, 0.723], [14.471, 12.62, 5.35], [0.25, 2.907, 1.913], [5.656, 7.221, 14.572], [4.754, 4.416, 9.555], [12.89, 0.844, 12.354], [7.708, 6.039, 3.307], [9.24, 7.348, 0.008], [14.031, 4.358, 12.716], [5.322, 3.614, 1.432], [3.83, 10.228, 14.464], [5.576, 5.797, 6.407]], "Te": [[7.495, 10.8, 13.56], [1.494, 2.464, 10.434], [1.239, 5.716, 7.566], [11.487, 10.651, 7.598], [6.344, 1.09, 6.568], [14.066, 1.843, 5.639], [12.071, 3.522, 8.971], [7.422, 0.82, 0.306], [8.911, 0.247, 10.782], [7.197, 0.745, 3.982], [1.336, 10.936, 8.448], [2.599, 0.607, 7.24], [13.22, 13.932, 1.669], [8.273, 2.82, 9.932], [11.407, 2.267, 13.824], [10.509, 0.707, 6.886]]}}, "run_times": ["melt and quench on a learned NEP in LAMMPS, and an anneal on PET-MAD-S 1.6, 6 runs (100 atoms): 960 to 1,015 s each on 4 vCPUs (AMD EPYC).", "r²SCAN+rVV10 relaxation in VASP, 6 runs (100 atoms): 441 to 1,413 s each on 16 vCPUs (AMD EPYC, Intel Xeon).", "r²SCAN response to a field in VASP, 4 runs (100 atoms): 1,812 to 2,625 s each on 16 vCPUs (AMD EPYC).", "r²SCAN+rVV10 force constants in VASP, 4 runs (100 atoms): 502 to 997 s each on 16 vCPUs (AMD EPYC, Intel Xeon).", "r²SCAN+rVV10 elastic constants in VASP, 6 runs (100 atoms): 728 to 1,623 s each on 16 vCPUs (AMD EPYC, Intel Xeon).", "HSE06 levels in VASP, 4 runs (100 atoms): 201 to 233 s each on 16 vCPUs (AMD EPYC).", "r²SCAN optical spectrum in VASP, 4 runs (100 atoms): 435 to 791 s each on 16 vCPUs (AMD EPYC)."]}